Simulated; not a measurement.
{"formula": "YVSbO6", "space_group": "Cc", "property": "band gap and magnetic moments under pressure", "method": {"name": "r²SCAN+U (U = 1 eV on V), from cells of slightly less and more volume with the shape and atoms relaxed, at 0 K", "program": "dft", "known_error": "In our tests of r²SCAN on nine mostly stiff crystals without moments, the gap's dE/d ln V was on average 1.0 eV from the measured one and its dE/dP 7 meV per GPa, though a soft crystal's error per GPa can be many times that, and those tests say nothing of a magnet's slopes."}, "notes": ["The slopes leave out spin–orbit coupling, which can change them.", "The remaining notes are on the crystal's structure and ground state.", "r²SCAN+U can choose the wrong magnetic order, or give one to a crystal that really has none.", "A U can give moments to a compound with one d electron that really has none, as it does the metal SrVO₃, and VO₂, whose ions really pair.", "With a U, an order of the d orbitals can distort a crystal far more than it really does."], "caution": "Some of these results are doubtful; see the notes after them.", "structure": {"cell": {"a": 5.175, "b": 8.843, "c": 9.722, "beta": 90.5}, "sites": [["Y", "4a", 0, 0.0026, 0], ["V", "4a", 0.0013, 0.3305, 0.2498], ["Sb", "4a", 0.4924, 0.1678, 0.2502], ["O", "4a", 0.1281, 0.4928, 0.3582], ["O", "4a", 0.1721, 0.1825, 0.3616], ["O", "4a", 0.1729, 0.1799, 0.8613], ["O", "4a", 0.3052, 0.322, 0.1392], ["O", "4a", 0.3187, 0.3134, 0.6423], ["O", "4a", 0.3525, 0.0019, 0.1381]], "relaxed_in": "r²SCAN+U (U = 1 eV on V)", "starting_structure": "a calculated one from the Alexandria database"}, "values": {"gap_slope_with_pressure_meV_per_GPa": -5.6, "gap_slope_with_log_volume_eV": 0.85, "least_direct_gap_slope_with_log_volume_eV": 0.58, "log_moment_slope_with_log_volume": 0.31, "hydrostatic_bulk_modulus_GPa": 153}, "ground_state": {"method": "r²SCAN+U", "program": "dft", "energy_above_hull_meV_per_atom": 66, "band_gap_eV": 1.24, "band_gap_with_spin_orbit_eV": 1.24, "magnetic_order": "ferromagnetic", "kind_of_order_is_decided_in_this_method": false}, "notes_on_the_results": {"notes": ["With 2% less and more volume (steps of 0.02 in ln V), and the shape and atoms relaxed, in the same magnetic order, the pressure changes by +3.21 and −2.93 GPa, which is a bulk modulus of 153 GPa. Each 1% of volume changes a by 0.22%, b by 0.21% and c by 0.57%, and the angles too.", "The r²SCAN+U gap changes by −16 meV when squeezed and by +18 meV when stretched, so dE/d ln V is 0.85 eV and dE/dP is −5.6 meV per GPa.", "The least direct gap changes by −11 meV when squeezed and by +12 meV when stretched, so its dE/d ln V is 0.58 eV and its dE/dP is −3.8 meV per GPa.", "The integral of the spin density's size, which is 0.14 μB per atom, changes by −0.62% when squeezed and by +0.63% when stretched, so d ln m/d ln V is 0.31. The net moment doesn't change.", "A slope of under 1 eV in the volume is within the method's error, so even its sign is unsure.", "The remaining notes are on the crystal's structure and ground state.", "The crystal's relaxation began in space group P-31c with 18 atoms in the primitive cell, and didn't keep that symmetry.", "The magnetic order is undecided, since the lowest states are too close to rank with confidence."]}, "run_times": {"this_property": ["r²SCAN+U relaxation in a fixed cell, 7 runs (18 atoms, 180 k-points, spin-polarised): from 29 s (1 step) to 2.1 min (7 steps) on 16 vCPUs (AMD EPYC), summing to 11 min.", "r²SCAN+U single point with band energies, 3 runs (18 atoms, 180 k-points, bands at 59 k-points, spin-polarised): 32 to 38 s each on 16 vCPUs (AMD EPYC), summing to 1.7 min.", "Together these used 3.3 vCPU-hours."]}}